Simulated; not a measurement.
{"guest": "B", "face": "tetragonal MoSi₂(112)", "about": "B on the face and between the atoms under it. That bears on whether it gathers at the face of a growing film of MoSi2, or is buried in it. The face was cut from the crystal with a = 3.22, c = 7.87 Å, with Si outermost. Its outer atoms shift off their symmetric places, in patterns that lie within 0.02 eV a cell of one another.", "coverage": "1 B atom in the cell, or 1.2 on each nm²", "method": "Plane-wave PAW DFT in VASP 6.6.1, with its usual datasets at 450 eV. rev-vdW-DF2 made the structures, from the proposals of the learned potential PET-MAD. RPBE, BEEF-vdW and r²SCAN+rVV10 are single points on those, with all lengths scaled to each one's own lattice. The face is an ideal one, in a small cell with no other defect, and energies are electronic unless they say otherwise. The slab is Mo20Si48, 10.3 Å thick with its lowest 20 atoms held, in a cell of 0.83 nm² by 24 Å. Its k-mesh is 3×2 shifted for structures and 4×4 shifted for energies, which are extrapolated from a Gaussian smearing of 0.2 eV, and have a dipole correction. The slab's runs have no spin, and each state was tested for a magnet from one start in rev-vdW-DF2. As the clean slab relaxed, an atom moved by 0.34 Å from the ideal cut. Against rev-vdW-DF2's, lengths are +0.5% in RPBE, +0.0% in BEEF-vdW, -0.5% in r²SCAN+rVV10. A depth is measured from the surface that a ball of radius 4 Å traces as it rolls over the film's nuclei. An atom is on the face where that is negative, shallow down to 2.15 Å, and deep from there to 4.3 Å.", "search": "PET-MAD relaxed 224 starts of the atom, on the face and under it, and found 15 minima that leave the other atoms on their sites. DFT relaxed the lowest few of each zone, and also started in up to three shallow holes where PET-MAD has no minimum. A zone's state is the lowest that ended there. Any structure in which whole planes of the film had slid was set aside, even if lower, since these values are for the unfaulted film. PET-MAD then tried 96 bands between near minima, and 48 pushes of the atom. A top is the highest saddle that DFT converged on the lowest route that was found between two states, and was followed down on both sides. A route may begin at any site on the face whose depth is less than −0.8 Å, since moves along the face are taken to be easier. A lower state or route may exist, and a hop this near the face needn't have the bulk's barrier. Last, as a test, each buried state with a film atom over 0.6 Å off its clean site was shaken at random, by about 0.08 Å an atom, and relaxed again. One such shake can miss an unstable state.", "known_errors": ["Our check against measurements, mostly quoted ones, had only lone atoms in pure metals, with no halogen and only two on a lattice site. It added the interstitials' zero-point energies. For the deepest H's energy against the enthalpy of solution in the bulk, in 14 cases (H), rev-vdW-DF2 was off by a mean 0.11 eV (24% of their mean size), and by 21% in the changes between them, which met our mark. The first figure is 42% in RPBE, 52% in BEEF-vdW and 23% in r²SCAN+rVV10. For the face's state against the deepest, beside the enthalpy of segregation, in 15 cases (C, S, Si and H), rev-vdW-DF2 was off by a mean 0.29 eV (23% of their mean size), and by 56% in the changes between them, which missed our mark. The first figure is 25% in RPBE, 25% in BEEF-vdW and 30% in r²SCAN+rVV10. Those on a lattice site were off by 0.70 eV (50%) and 0.75 eV (79%), against measurements that we had marked beforehand as weak.", "For the barriers against measured ones, most of which are of diffusion in the bulk and were set beside the inner hop's, in 15 cases (C, H, N and O), rev-vdW-DF2 was off by a mean 0.24 eV (18% of their mean size), and by 34% in the changes between them, which missed our mark. The first figure is 17% in RPBE, 19% in BEEF-vdW and 19% in r²SCAN+rVV10.", "In random samples, the differences between a case's states and tops moved by a mean 0.01 eV (1% of their mean size) and at most 0.10 eV, in 174 cases, with two more k-points each way in rev-vdW-DF2. Lone atoms' formation energies then moved by a mean 0.01 eV (1% of their mean size) and at most 0.14 eV, in 171 cases. The Bader charges' grid wasn't tested.", "Our DFT code, a second code with its own datasets, differed on the energies between states and tops by a mean 0.02 eV (1% of their mean size) and at most 0.14 eV, in 122 cases, and in r²SCAN+rVV10 by a mean 0.02 eV (1% of their mean size) and at most 0.15 eV, in 122 cases. It didn't repeat the formation energies.", "On lattice sites, a larger slab moved those differences in rev-vdW-DF2 by a mean 0.11 eV (13% of their mean size) and at most 0.53 eV, in 18 cases, and the formation energies by a mean 0.09 eV (5% of their mean size) and at most 0.59 eV, in 20 cases.", "Between the atoms, a larger slab moved those differences in rev-vdW-DF2 by a mean 0.08 eV (4% of their mean size) and at most 0.37 eV, in 9 cases, and the formation energies by a mean 0.05 eV (4% of their mean size) and at most 0.20 eV, in 9 cases.", "With three times the starts, on the same potential, 1 of 119 states and 1 of 15 tops were new or over 0.05 eV lower."], "states": {"on the face": {"formation_energy_eV": {"from": "BH3 less 3/2 H2, in the gas", "rev-vdW-DF2": 0.13, "RPBE": 0.35, "BEEF-vdW": 0.25, "r²SCAN+rVV10": 0.17, "range": "0.22 eV, 98% of their mean size", "signs": "agree"}, "in_rev-vdW-DF2": {"depth_Å": -0.83, "height_over_the_clean_face's_outermost_atoms_Å": 0.25, "nearest_neighbours_Å": {"Si": [2.01, 2.01, 2.17, 2.22]}, "bader_charge_e": -1.27, "largest_move_of_a_film_atom_Å": 0.79, "strain_energy_of_the_film_without_its_guests_on_the_structures_mesh_eV": 0.87, "wavenumbers_cm-1": "345 395 647", "it_and_its_neighbours_Å": "B 0.00 0.00 0.25; Si -0.80 -1.84 0.09; Si 1.76 0.95 0.05; Si -0.74 -0.15 -1.79; Si -0.65 2.02 -0.39"}}, "shallow": {"formation_energy_eV": {"from": "BH3 less 3/2 H2, in the gas", "rev-vdW-DF2": -0.58, "RPBE": -0.28, "BEEF-vdW": -0.43, "r²SCAN+rVV10": -0.45, "range": "0.30 eV, 69% of their mean size", "signs": "agree"}, "energy_over_that_on_the_face_eV": {"rev-vdW-DF2": -0.71, "RPBE": -0.63, "BEEF-vdW": -0.69, "r²SCAN+rVV10": -0.62, "range": "0.09 eV, 14% of their mean size", "signs": "agree"}, "in_rev-vdW-DF2": {"depth_Å": 0.44, "height_over_the_clean_face's_outermost_atoms_Å": -0.95, "nearest_neighbours_Å": {"Si": [2.01, 2.01, 2.01, 2.22], "Mo": [2.44]}, "bader_charge_e": -1.59, "largest_move_of_a_film_atom_Å": 0.69, "strain_energy_of_the_film_without_its_guests_on_the_structures_mesh_eV": 1.39, "wavenumbers_cm-1": "401 587 628", "it_and_its_neighbours_Å": "B 0.00 0.00 -0.95; Si 1.30 1.37 -0.26; Si 1.38 -1.26 -1.68; Si -1.18 -0.06 -2.58; Si -1.64 -0.34 0.51; Mo -1.00 2.21 -1.15"}}, "deep": {"formation_energy_eV": {"from": "BH3 less 3/2 H2, in the gas", "rev-vdW-DF2": -0.34, "RPBE": -0.07, "BEEF-vdW": -0.2, "r²SCAN+rVV10": -0.23, "range": "0.27 eV, 129% of their mean size", "signs": "agree"}, "energy_over_that_on_the_face_eV": {"rev-vdW-DF2": -0.47, "RPBE": -0.42, "BEEF-vdW": -0.45, "r²SCAN+rVV10": -0.41, "range": "0.06 eV, 14% of their mean size", "signs": "agree"}, "in_rev-vdW-DF2": {"depth_Å": 2.19, "height_over_the_clean_face's_outermost_atoms_Å": -2.94, "nearest_neighbours_Å": {"Si": [2.0, 2.01, 2.04, 2.1], "Mo": [2.4]}, "bader_charge_e": -1.71, "largest_move_of_a_film_atom_Å": 0.48, "strain_energy_of_the_film_without_its_guests_on_the_structures_mesh_eV": 1.51, "wavenumbers_cm-1": "471 561 685", "it_and_its_neighbours_Å": "B 0.00 0.00 -2.94; Si 1.22 -0.03 -4.52; Si -1.41 1.26 -2.26; Si -1.37 -1.25 -3.81; Si 1.11 0.07 -1.16; Mo -1.18 -1.13 -1.18"}}}, "barriers": {"rates": "By transition-state theory for one atom, at kT/h over the highest in free energy of the top and the two states, with no tunnelling or count of equivalent paths. Only that atom vibrates, harmonically and as in rev-vdW-DF2, with modes under 50 cm⁻¹ raised to that. At a top it has the two modes across its own motion.", "°C": [200, 300, 400], "from the face to the shallow state": {"route": "PET-MAD's route has 3 saddles, of which DFT tried the highest 3. DFT tried the tops of 3 routes.", "inward": {"barrier_eV": {"rev-vdW-DF2": 0.2, "RPBE": 0.24, "BEEF-vdW": 0.25, "r²SCAN+rVV10": 0.36, "range": "0.16 eV, 61% of their mean size"}, "rev-vdW-DF2_zero_point_change_to_the_top_eV": -0.02, "rev-vdW-DF2_prefactor_at_300_°C_per_s": "6.4e+12", "log10_rate_constant_per_s": {"rev-vdW-DF2": [10.9, 11.2, 11.5], "RPBE": [10.4, 10.9, 11.2], "BEEF-vdW": [10.4, 10.8, 11.1], "r²SCAN+rVV10": [9.2, 9.8, 10.3], "range": [1.7, 1.4, 1.2]}}, "outward": {"barrier_eV": {"rev-vdW-DF2": 0.9, "RPBE": 0.87, "BEEF-vdW": 0.93, "r²SCAN+rVV10": 0.98, "range": "0.11 eV, 12% of their mean size"}, "rev-vdW-DF2_zero_point_change_to_the_top_eV": -0.03, "rev-vdW-DF2_prefactor_at_300_°C_per_s": "8.5e+12", "log10_rate_constant_per_s": {"rev-vdW-DF2": [3.6, 5.3, 6.4], "RPBE": [4.0, 5.6, 6.7], "BEEF-vdW": [3.3, 5.0, 6.2], "r²SCAN+rVV10": [2.8, 4.6, 5.9], "range": [1.2, 1.0, 0.8]}}, "top_in_rev-vdW-DF2": {"depth_Å": -0.48, "height_over_the_clean_face's_outermost_atoms_Å": -0.13, "nearest_neighbours_Å": {"Si": [2.01, 2.05, 2.11], "Mo": [2.2]}, "bader_charge_e": -1.34, "largest_move_of_a_film_atom_Å": 0.9, "strain_energy_of_the_film_without_its_guests_on_the_structures_mesh_eV": 1.09, "wavenumbers_cm-1": "497 581", "it_and_its_neighbours_Å": "B 0.00 0.00 -0.13; Si -1.01 -0.30 -1.85; Si 1.76 0.65 0.68; Si -0.80 1.92 -0.45; Mo 1.35 -1.42 -1.12"}, "minima_on_its_two_sides_in_rev-vdW-DF2": {"outer": {"is": "on the face", "depth_Å": -0.73, "eV_against_the_top_on_the_structures_mesh": -0.16}, "inner": {"is": "shallow", "depth_Å": 0.42, "eV_against_the_top_on_the_structures_mesh": -0.89}}}, "from the shallow state to the deep state": {"route": "PET-MAD's route has 3 saddles, of which DFT tried the highest 3. DFT tried the tops of 2 routes.", "inward": {"barrier_eV": {"rev-vdW-DF2": 1.5, "RPBE": 1.46, "BEEF-vdW": 1.58, "r²SCAN+rVV10": 1.6, "range": "0.14 eV, 9% of their mean size"}, "rev-vdW-DF2_zero_point_change_to_the_top_eV": -0.02, "rev-vdW-DF2_prefactor_at_300_°C_per_s": "7.6e+12", "log10_rate_constant_per_s": {"rev-vdW-DF2": [-2.9, -0.1, 1.8], "RPBE": [-2.5, 0.2, 2.1], "BEEF-vdW": [-3.7, -0.8, 1.2], "r²SCAN+rVV10": [-4.0, -1.0, 1.1], "range": [1.5, 1.2, 1.0]}}, "outward": {"barrier_eV": {"rev-vdW-DF2": 1.26, "RPBE": 1.25, "BEEF-vdW": 1.34, "r²SCAN+rVV10": 1.38, "range": "0.13 eV, 10% of their mean size"}, "rev-vdW-DF2_zero_point_change_to_the_top_eV": -0.03, "rev-vdW-DF2_prefactor_at_300_°C_per_s": "8.4e+12", "log10_rate_constant_per_s": {"rev-vdW-DF2": [-0.2, 2.1, 3.7], "RPBE": [-0.1, 2.2, 3.8], "BEEF-vdW": [-1.1, 1.4, 3.1], "r²SCAN+rVV10": [-1.6, 1.0, 2.8], "range": [1.5, 1.2, 1.0]}}, "top_in_rev-vdW-DF2": {"depth_Å": 1.16, "height_over_the_clean_face's_outermost_atoms_Å": -1.44, "nearest_neighbours_Å": {"Si": [1.96, 2.05, 2.08], "Mo": [2.29]}, "bader_charge_e": -1.47, "largest_move_of_a_film_atom_Å": 1.69, "strain_energy_of_the_film_without_its_guests_on_the_structures_mesh_eV": 2.56, "wavenumbers_cm-1": "512 742", "it_and_its_neighbours_Å": "B 0.00 0.00 -1.44; Si -1.57 0.17 -2.60; Si 0.92 -0.98 0.11; Si 0.88 1.51 -0.33; Mo 0.81 1.38 -3.08"}, "minima_on_its_two_sides_in_rev-vdW-DF2": {"outer": {"is": "shallow", "depth_Å": 0.43, "eV_against_the_top_on_the_structures_mesh": -1.46}, "inner": {"is": "shallow", "depth_Å": 1.83, "eV_against_the_top_on_the_structures_mesh": -0.84}}}}, "doubts": ["Some of these results are doubtful; see the notes after them."], "notes_on_the_results": {"doubts": ["The top before the deep state may be too high, as another route couldn't be settled in DFT. Its proposed saddle didn't converge."]}, "run_times": ["rev-vdW-DF2 single points on a crystal at several volumes in VASP (3 atoms): 444 s on 16 vCPUs (AMD EPYC).", "RPBE single points on a crystal at several volumes in VASP (3 atoms): 72 s on 16 vCPUs (AMD EPYC).", "BEEF-vdW single points on a crystal at several volumes in VASP (3 atoms): 454 s on 16 vCPUs (AMD EPYC).", "r²SCAN+rVV10 single points on a crystal at several volumes in VASP (3 atoms): 568 s on 16 vCPUs (AMD EPYC).", "a search with the learned potential PET-MAD, 6 runs (68 to 69 atoms): 20 to 5,124 s each on 16 vCPUs (AMD EPYC).", "rev-vdW-DF2 relaxation of a slab in VASP, with the learned potential PET-MAD choosing the steps, 16 runs (68 to 69 atoms): 430 to 2,213 s each on 16 vCPUs (AMD EPYC, Intel Xeon).", "rev-vdW-DF2 single point on a slab in VASP, with Bader's charges by critic2, 8 runs (68 to 69 atoms): 532 to 1,424 s each on 16 vCPUs (AMD EPYC, Intel Xeon).", "RPBE, BEEF-vdW and r²SCAN+rVV10 single points on a slab in VASP, 6 runs (68 to 69 atoms): 2,379 to 6,141 s each on 16 vCPUs (AMD EPYC, Intel Xeon).", "rev-vdW-DF2 test for spin in VASP (68 atoms): 1,069 s on 16 vCPUs (AMD EPYC).", "rev-vdW-DF2 test for spin, force constants of a guest, and single point without it in VASP, 5 runs (69 atoms): 1,251 to 2,338 s each on 16 vCPUs (AMD EPYC).", "rev-vdW-DF2 search for a saddle in VASP, with the learned potential PET-MAD choosing the steps, 11 runs (69 atoms): 940 to 2,340 s each on 16 vCPUs (AMD EPYC, Intel Xeon).", "rev-vdW-DF2 relaxations from a saddle's two sides in VASP, with the learned potential PET-MAD choosing the steps, 2 runs (69 atoms): 2,038 to 3,449 s each on 16 vCPUs (AMD EPYC, Intel Xeon).", "rev-vdW-DF2 band between two minima in VASP, with the learned potential PET-MAD choosing the steps (69 atoms): 701 s on 32 vCPUs (AMD EPYC).", "rev-vdW-DF2 relaxation of a molecule, and its single points in four functionals, in VASP, 2 runs (2 to 4 atoms): 132 to 462 s each on 16 vCPUs (AMD EPYC)."]}